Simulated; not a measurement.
{"formula": "PtPb", "space_group": "P6_3/mmc", "property": "relaxed structure and ground state", "method": {"name": "PBE", "program": "VASP 6.6.1", "in_general": "The crystal is relaxed with density functional theory in VASP, a plane-wave PAW code, using PBE, a GGA functional, with spin. DFT starts from a learned potential's guess (PET-MAD or PET-OMat) where that lies near the starting structure, and from the starting structure too where the guess goes far. A few collinear magnetic orders are tried wherever a moment survives, and the relaxation keeps the starting symmetry unless such an order lowers it. All this is at 0 K, for perfectly ordered crystals, without zero-point energy, spin–orbit coupling, a Hubbard U or long-range dispersion forces. VASP gives the energies, forces and stresses, and our own optimiser moves the atoms and the cell, with the stress corrected for the finite cutoff."}, "values": {"volume_Å3_per_atom": 23.16, "density_g_per_cm3": 14.42, "formation_energy_eV_per_atom": -0.218, "band_gap_eV": 0.0, "magnetic_order": "none"}, "structure": {"cell": {"a": 4.389, "c": 5.554}, "sites": [["Pt", "2a", 0, 0, 0], ["Pb", "2c", "1/3", "2/3", 0.25]], "relaxed_in": "PBE", "starting_structure": "a calculated one from the Materials Project", "before_relaxation": {"space_group": "P6_3/mmc", "cell": {"a": 4.327, "c": 5.525}, "sites": [["Pt", "2a", 0, 0, 0], ["Pb", "2c", "1/3", "2/3", 0.25]]}}, "notes_on_the_results": {"notes": ["Relaxed PtPb: space group P6_3/mmc, 4 atoms in the primitive cell, 23.16 Å³ per atom, 14.42 g/cm³", "Neighbours: Pt has 2 Pt at 2.78 Å and 6 Pb at 2.89 Å. Pb has 6 Pt at 2.89 Å. The shortest Pb–Pb distance is 3.76 Å.", "Formation energy: −0.218 eV per atom, from fcc Pt (space group Fm-3m) and fcc Pb (space group Fm-3m).", "Magnetism: no moments. No lower state came from starting with parallel or opposed spins.", "Band gap (PBE): none, so it is a metal. The density of states at the Fermi level, averaged over about 0.1 eV, is 0.54 per eV per atom."]}, "run_times": {"this_calculation": ["VASP, PBE single point, 9 runs (light settings): from 15 s (4 atoms, 294 k-points) to 2.1 min (8 atoms, 192 k-points, spin-polarised) on 16 vCPUs (AMD EPYC), summing to 8.4 min.", "The learned potential PET-OMat, finite-difference Hessian to precondition DFT's relaxation, 2 runs (4 atoms): 9 to 12 s each on 4 vCPUs.", "VASP, PBE relaxation, 2 runs (4 atoms): 37 s (294 k-points, 2 steps) and 97 s (1,440 k-points, 3 steps) on 16 vCPUs (AMD EPYC).", "VASP, PBE single point with band energies (4 atoms, 567 k-points, bands at 114 k-points): 43 s on 16 vCPUs (AMD EPYC).", "Together these used 3.0 vCPU-hours."]}}